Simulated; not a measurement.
{"film": "amorphous Ga–Zn oxide (Ga:Zn = 2:1)", "defect": "one added H", "method": "Plane-wave PAW DFT in VASP 6.6.1, with the potentials In_d, Ga_d_GW, Zn, O and H, at 450 eV, in a periodic amorphous cell of about 72 metal atoms, made self-consistent at the one k-point (¼, ¼, ¼). Each run begins with a rough one in PBEsol, which in a charged cell gives a BRMIX warning, as it starts from neutral atoms. Every run is a single point at a structure that r²SCAN relaxed in our DFT code, in a cell that a learned potential had quenched. A defect's structure is a minimum from a search about one site. It needn't be the lowest there, nor its charge the stable one. The cell has one defect for about 100 O, and a uniform background cancels any charge. Its O are matched to the perfect film's by the least movement, which also names any vacant site, and a distance from the defect is from the nearest of that site and its H. r²SCAN and LAK are meta-GGAs, and HSE06 is a screened hybrid. A shift is a core electron's binding energy, as XPS sees it, less its element's mean in the perfect cell. An initial-state shift has no hole, and is that of the depth of r²SCAN's 1s level, for the metals too. A shift with the hole comes from the cost in total energy of taking an electron from one atom's O 1s, In 3d, Ga 2p or Zn 2p shell and out of the cell, while the valence electrons relax, without spin, and the atoms and the other core electrons are held. That cost less the 1s level's depth is set against its mean over eight O, or two atoms of that metal, drawn at random from the perfect cell, and the difference is added to the initial-state shift. A defect's cell is aligned with the perfect one on the levels of the half of the atoms that lie furthest from the defect. The atoms described are any hydroxyl's O, the nearest metal to any H on metal and, where electrons are trapped, the nearby metal or pair of metals whose spheres gain most s electrons in r²SCAN. Beside an H, those must also match the metals that hold the electrons in our DFT code. If that leaves no O or no metal, the most changed one is added, which is that within 4 Å whose 1s level the defect moves most, up or down. In, Ga and Zn count as bonded to O within 2.65, 2.35 and 2.5 Å, and to H within 2.45, 2.2 and 2.25, and H to O within 1.3.", "film's_making": "The film is modelled by 8 cubic, periodic and stoichiometric cells of 168 atoms, with no surface and no hydrogen of their own. A learned potential cooled each from a melt, at 10 K/ps from 1,900 to 700 K, at no pressure. r²SCAN relaxed the cells to zero pressure, though a cube keeps a shear stress of about 1 GPa, and aged them: it put a vacancy (neutral, and +2) or a proton at each O, or a hydride beside each metal atom, relaxed, undid that and relaxed again, and kept any form that was over 0.04 eV lower with no O–O or metal–metal bond. A wider search can still find lower ones. A sputtered or ALD film isn't made so, and its structure may differ.", "known_errors": "An initial-state shift can have the wrong sign beside a defect: in our first 450 or so defects, r²SCAN's hole added 0.4 to 1.0 eV at a hydroxyl, and took 0.3 to 1.0 eV from a metal with trapped electrons, 0.2 ± 0.1 from a hydride's metal and 0.1 ± 0.2 from an O beside a vacancy. Beside a charged defect that was alone, with no free carriers, the shifts would be roughly 0.2 eV higher for each positive charge and lower for each negative one, which can be 100% of them, and that isn't added. The few drawn atoms leave the zero of the shifts with a hole unsure by about 0.04 eV, or 8% of a shift of 0.5 eV. In five defects' cells, a cutoff of 600 eV or four k-points moved r²SCAN's shifts by at most 0.01 eV, or 2% of their mean size. Between gases, such shifts were within about 5% of those of PySCF with all electrons, though each metal had only two or three gases. No larger cell was tried, and no second code has repeated a film.", "lab_check": "Against hydroxyls' measured O 1s shifts in eight crystalline hydroxides and oxyhydroxides, r²SCAN's were 14% (0.16 eV) off on average, mostly too small, which passes our bar of 25%. LAK's and HSE06's were 12% off. In amorphous InGaZnO₄, ZnGa₂O₄ and ZnAl₂O₄, seven separations of O 1s from a metal's line, less the same in that metal's own oxide, were 92% (0.23 eV) off in r²SCAN, which misses that bar, though the sources themselves scatter by 0.1 to 0.3 eV. The shifts of metal–metal bonds in GaSe and InSe had the right sign and were 33% too small, but are too few for a test. No shift at a vacancy or a hydride was checked.", "series": "XPS shifts: added H atoms in amorphous Ga–Zn oxide (Ga:Zn = 2:1)", "cell": {"name": "cell 5, site 133", "atoms_with_no_defect": "Ga48 Zn24 O96", "side_Å": 12.79, "film's_density_g/cm³": 5.08}, "charge": "+1", "hydrogen_is": "a hydroxyl", "atoms_within_4_Å_of_the_defect_or_described_below,_by_their_numbers_in_this_cell,_xyz_in_Å": "H 168: 0.00 0.00 0.00; O 80: -0.29 0.83 0.41; O 143: -1.34 -0.95 -1.21; Ga 40: -2.19 0.59 -0.41; Zn 51: 1.00 2.24 -0.26; Zn 68: -0.14 0.46 2.47; O 94: 1.61 -0.58 2.13; Ga 16: -1.11 -2.67 -0.54; O 135: 0.86 -0.34 -2.88; O 161: -1.66 1.39 -2.11; Ga 24: 2.87 -0.77 0.82; O 133: -0.72 -2.72 1.27; Ga 38: -0.96 -0.13 -3.02; O 111: 2.55 -1.85 -0.67; Zn 55: 1.51 -2.06 -2.31; O 160: -1.64 -0.73 2.95; O 105: 2.16 2.15 -1.80; O 101: -3.58 -0.43 0.37; O 124: -2.99 2.01 0.49; O 153: 1.50 3.10 1.36; O 98: 0.09 -3.27 -1.75; O 146: 3.78 0.78 0.43; O 74: -0.10 3.84 -0.88; Ga 4: 2.14 0.92 -3.18; O 109: -0.71 2.16 3.25; Ga 32: -1.12 3.12 -2.24", "about_this_form": ["A wider search in r²SCAN has since found a lower form at this site and charge."], "atoms": [{"line": "O 1s of atom 80", "is": "a hydroxyl's O", "neighbours_(and_how_many_O_each_metal_has)": "Zn at 2.03 Å (4 O), Ga at 2.09 Å (5 O), Zn at 2.09 Å (4 O); H at 0.973 Å", "from_the_defect_Å": 0.97, "in_the_perfect_film": "Ga at 1.87 Å (5 O), Zn at 1.89 Å (4 O), Zn at 1.91 Å (4 O)", "moved_from_there_Å": 0.08, "initial-state_shift_in_r²SCAN_eV": 1.35, "of_which_the_change_from_the_perfect_film_eV": 2.11, "shift_with_the_hole_eV": {"r²SCAN": 1.84, "LAK": 1.95, "HSE06": 1.87}}, {"line": "Ga 2p of atom 40", "is": "the most changed metal within 4 Å", "neighbours": "O at 1.87, 1.90, 1.92, 1.95 and 2.09 Å; nearest metal Ga at 2.94 Å", "from_the_defect_Å": 2.3, "in_the_perfect_film": "O at 1.87, 1.92, 1.94, 1.95 and 2.00 Å; nearest metal Ga at 2.96 Å", "moved_from_there_Å": 0.18, "initial-state_shift_in_r²SCAN_eV": 0.16, "of_which_the_change_from_the_perfect_film_eV": 0.65, "shift_with_the_hole_eV": {"r²SCAN": 0.17, "LAK": 0.21, "HSE06": 0.19}}], "other_atoms_within_4_Å": {"columns": "the atom (and its neighbours), its distance from the defect in Å, its initial-state shift in r²SCAN, and the change in that from the perfect film, in eV", "rows": ["O 143 (Ga3, was Ga3Zn) 2.04 -0.17 0.33", "Zn 51 (4 O) 2.47 0.42 0.45", "Zn 68 (4 O) 2.51 0.33 0.55", "O 94 (Ga2Zn) 2.73 0.44 0.18", "Ga 16 (4 O) 2.94 0.04 0.08", "O 135 (Ga2Zn) 3.02 0.15 0.09", "O 161 (Ga3) 3.03 0.60 0.30", "Ga 24 (4 O) 3.09 0.40 0.06", "O 133 (Ga3) 3.09 0.65 0.06", "Ga 38 (5 O) 3.17 -0.05 0.20", "O 111 (Ga2Zn) 3.22 0.21 0.06", "Zn 55 (4 O) 3.45 -0.35 0.07", "O 160 (Ga2Zn) 3.45 0.17 0.15", "O 105 (Ga2Zn) 3.54 0.24 0.08", "O 101 (Ga2Zn) 3.62 -0.18 0.27", "O 124 (Ga3) 3.64 -0.40 0.29", "O 153 (Ga2Zn) 3.71 0.09 0.20", "O 98 (GaZn2) 3.71 -0.04 0.08", "O 146 (Ga2Zn) 3.88 0.34 0.05", "O 74 (Ga2Zn2) 3.94 0.46 0.09", "Ga 4 (4 O) 3.94 -0.07 0.04", "O 109 (Ga2Zn) 3.96 -0.16 0.20", "Ga 32 (4 O) 4.00 0.16 0.08"]}, "initial-state_shifts_in_r²SCAN_of_the_cell's_95_O_other_than_a_hydroxyl's": {"mean_change_from_the_perfect_film_of_the_15_within_4_Å_eV": 0.16, "greatest_eV": {"here": 0.89, "at_the_same_sites_in_the_perfect_film": 0.9}, "number_over_+0.8_eV": {"here": 1, "at_the_same_sites_in_the_perfect_film": 1}}, "rough_addition_to_the_shifts_beside_the_defect_if_it_were_alone,_with_no_background_or_free_carriers,_as_a_point_charge_in_the_film's_calculated_static_permittivity_eV": 0.25, "mean_seconds_for_one_hole_on_16_vCPUs,_with_the_last_two_starting_from_r²SCAN's_orbitals": {"the start in PBEsol": 235, "r²SCAN": 276, "LAK": 300, "HSE06": 2544}, "run_times": ["r²SCAN ground state, with core levels and field gradients, in VASP, 2 runs (168 to 169 atoms): 681 to 932 s each on 16 vCPUs (AMD EPYC).", "single points with a core hole in r²SCAN, then LAK, then HSE06, in VASP, 2 runs (169 atoms): 2,735 to 3,980 s each on 16 vCPUs (AMD EPYC).", "LAK ground state, with core levels and field gradients, in VASP (169 atoms): 876 s on 16 vCPUs (AMD EPYC).", "HSE06 ground state, with core levels and field gradients, in VASP (169 atoms): 3,935 s on 16 vCPUs (AMD EPYC)."]}